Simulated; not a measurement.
{"formula": "Sc8C3OS4", "space_group": "R-3m", "property": "Bader charges", "method": {"name": "r²SCAN, with Bader's analysis of the density", "program": "our DFT code", "known_error": "In our tests on over 100 crystals, our DFT code's and VASP's mean charges of an element differed by 0.01 e in the median, and by about 0.3 e at most, in perchlorates, where our DFT code's match a calculation with all the electrons."}, "notes": ["A Bader charge is not an oxidation state: in a salt it's usually smaller, and in an alloy it also counts how the atoms share the space.", "Our own script averages the atoms' charges, and gives any maximum of the density on a bond between two like atoms of a non-metal or metalloid to those atoms.", "Electrons between the atoms, as in an electride, count as an atom's unless the density has a maximum there."], "structure": {"cell": {"a": 6.864, "c": 17.555}, "sites": [["Sc", "6c", 0, 0, 0.237], ["Sc", "18h", 0.1629, 0.8371, 0.0972], ["C", "9d", 0.5, 0, 0.5], ["O", "3b", 0, 0, 0.5], ["S", "3a", 0, 0, 0], ["S", "9e", 0.5, 0, 0]], "relaxed_in": "r²SCAN", "starting_structure": "a calculated one from the Alexandria database"}, "values": {"mean_charges_e": {"Sc": 1.74, "C": -2.21, "O": -1.52, "S": -1.44}, "mean_basin_volumes_Å3": {"Sc": 9.8, "C": 17.9, "O": 14.5, "S": 23.0}}, "ground_state": {"method": "r²SCAN", "program": "our DFT code", "energy_above_hull_meV_per_atom": 19, "magnetic_order": "none"}, "run_times": {"this_property": ["Our DFT code, r²SCAN single point with Bader charges (16 atoms, 1,024 k-points): 17 s on 16 vCPUs (AMD EPYC)."]}}